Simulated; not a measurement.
{"formula": "BeGeN2", "space_group": "Pna2_1", "property": "point defect", "of": {"defect": "N vacancy", "site": ["N", "4a", 0.0739, 0.1171, 0.366]}, "method": {"name": "HSE06 supercell at one k-point, with the atoms held where r²SCAN left them after a search in PBEsol, and corrected for its size", "program": "VASP 6.6.1, with our DFT code for the band gap and the permittivities, and pydefect 0.10.1 for the correction", "known_error": "Seven anion vacancies' levels were 0.5 eV from measured ones on average."}, "notes": ["The remaining notes are on the crystal's structure and ground state.", "The gap in r²SCAN is typically 20 to 30% too narrow, by our tests."], "caution": "Some of these results are doubtful; see the notes after them.", "values": {"host_band_gap_eV": 5.03, "stable_charges": [1, 0, -1], "further_charges_may_be_stable": true, "transition_levels": [{"charges": "+1/0", "above_valence_band_eV": 3.17, "below_conduction_band_eV": 1.85}, {"charges": "0/-1", "above_valence_band_eV": 3.78, "below_conduction_band_eV": 1.24}]}, "structure": {"cell": {"a": 5.144, "b": 5.906, "c": 4.838}, "sites": [["Be", "4a", 0.0803, 0.1251, 0], ["Ge", "4a", 0.09, 0.6246, -0.0002], ["N", "4a", 0.0739, 0.1171, 0.366], ["N", "4a", 0.0892, 0.6326, 0.3856]], "relaxed_in": "r²SCAN", "starting_structure": "a calculated one from the Materials Project"}, "ground_state": {"method": "r²SCAN", "program": "our DFT code", "energy_above_hull_meV_per_atom": 0, "magnetic_order": "none"}, "notes_on_the_results": {"notes": ["Charges from +3 to −1 were calculated, in a supercell of 128 atoms whose images lie 11.3 Å apart. There, at one mean-value k-point, away from Γ, VASP relaxed 13 defect structures with PBEsol, and then, with r²SCAN, the best at each charge that the defect held. A relaxation stops, often at its first step in the second functional, once it is predicted to gain under 4 meV more in the first or 8 meV in the second, and that gain is counted. One that runs out of steps may have up to 50 meV left. The size correction (after Kumagai and Oba) uses a static permittivity of 8.6 to 9.8 by axis. Of two sites it is on the one that is lowest at a charge of +3, by 0.13 eV in PBEsol. Its other charges were started only there, and on another site its levels may differ.", "VASP then ran HSE06 on three of the defect's structures and on the perfect cell, with the atoms held. Those are the states that were stable in r²SCAN or might become so, and the hybrid hasn't tested any other charge. The valence-band top is the perfect cell's highest level, moved by r²SCAN's step from its k-point to the true top, and the gap of 5.0 eV is HSE06's by our DFT code.", "As the Fermi level rises through the gap, the defect's charge seems to go from +1 to 0, then −1. (+1/0) lies 3.17 eV above the valence-band top and 1.85 eV below the conduction-band bottom. (0/−1) lies 3.78 eV above the valence-band top and 1.24 eV below the conduction-band bottom.", "Counting from the valence-band top, the study from r²SCAN's energies, in the same gap, has (+1/0) at 3.14 eV; (0/−1) at 3.84 eV.", "At a charge of +1, its 2 nearest Be (at first 1.77 Å away) move about 0.35 Å outwards, and its 2 nearest Ge (at first 1.85 Å away) move about 0.1 Å inwards. At a charge of 0, with one unpaired electron and 65% of the atoms' spin on two Ge and one N, its 2 nearest Be (at first 1.77 Å away) move about 0.25 Å outwards, and its 2 nearest Ge (at first 1.85 Å away) move about 0.15 Å inwards. At a charge of −1, its 2 nearest Be (at first 1.77 Å away) move about 0.15 Å outwards, and its 2 nearest Ge (at first 1.85 Å away) move about 0.15 Å inwards.", "The study in r²SCAN has these doubts, which the hybrid hasn't tested. A separate search, for the crystal's doping limits, found this defect lower, with a formation energy at the valence-band top of 6.53 eV at a charge of −1, though perhaps on another site. So a stable charge or a level may be missing or wrong here.", "HSE06 often makes so wide a gap too narrow, by a few tenths of an eV or, in the widest, by over 2 eV, so levels may lie further from one edge or both than is given, and one just inside the true gap may be missed."]}, "run_times": {"this_property": ["Our DFT code, r²SCAN single point (16 atoms, 72 k-points): 6 s on 4 vCPUs (AMD EPYC).", "Our DFT code, HSE06 single point (16 atoms, 36 k-points): 20 s on 16 vCPUs (AMD EPYC).", "Our DFT code, r²SCAN single point with band energies (16 atoms, 128 k-points, bands at 4 k-points): 9 s on 4 vCPUs (AMD EPYC).", "Our DFT code, r²SCAN DFPT Γ-point phonons, permittivity and Born charges with their ground state (16 atoms, 72 k-points, further k-points of its own for the field's response): 29 s on 16 vCPUs (AMD EPYC).", "pydefect, finite-size charge corrections, 14 runs: 2 to 3 s each on 4 vCPUs, summing to 30 s.", "Its runs, timed or not, include those on the perfect crystal, and the semilocal search for the defect's structures."]}}